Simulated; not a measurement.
{"series": "Ions by the loss of Cl from YCl3L (L neutral), in the gas", "what_changes": "the ligand L", "about": "These values are gathered from the members' own records, and the series may have further members that aren't given here. A pair of members is compared in the methods that have both. The methods disagree on it if two put it in opposite orders, each by more than any stated margin, and it's otherwise too close to tell if one is within that margin. Signs are counted likewise. A percentage is null where the mean size is within the margin. Agreement between methods doesn't show that they're right.", "quantities": [{"quantity": "the threshold at 0 K of dissociative attachment, with the electron on what is lost, in eV"}, {"quantity": "the threshold at 0 K of dissociative ionisation, in eV", "methods_and_checks": ["A threshold is the least energy that an electron has to bring for the parts at rest, with no barrier or resonance calculated, and a negative one means that the step gives out energy. Single points in PySCF, in a triple-zeta basis with diffuse functions (quadruple zeta for CCSD(T)), on ωB97X-D3(BJ) structures, with a shared spin–orbit shift and, unless the value is vertical, zero-point energy. A member may never have been made. Each ion has the lowest form that any start reached. Other isomers weren't searched for, and may lie lower. The check that follows covers only the members that are marked as within it. On 16 measured thresholds of dissociative ionisation (of halomethanes, three hydrides and three carbonyls), ωB97M-V is off by a mean of 0.25 eV (2.1%), which passes the limit of 3% that was set beforehand, as do its trends."], "members": [{"member": "e⁻ + YCl3(C2H4) → YCl2(C2H4)⁺ + Cl + 2 e⁻ (L = C2H4, ethylene)", "ωB97M-V": 11.41, "PBE0-D3(BJ)": 11.31, "r²SCAN-D4": 11.36, "B2GP-PLYP-D3(BJ)": 11.42, "CCSD(T)": 11.44}, {"member": "e⁻ + YCl3(CO) → YCl2(CO)⁺ + Cl + 2 e⁻ (L = CO, carbonyl)", "ωB97M-V": 11.62, "PBE0-D3(BJ)": 11.53, "r²SCAN-D4": 11.56, "B2GP-PLYP-D3(BJ)": 11.61, "CCSD(T)": 11.64}, {"member": "e⁻ + YCl3(PH3) → YCl2(PH3)⁺ + Cl + 2 e⁻ (L = PH3, phosphine)", "ωB97M-V": 11.31, "PBE0-D3(BJ)": 11.2, "r²SCAN-D4": 11.24, "B2GP-PLYP-D3(BJ)": 11.31, "CCSD(T)": 11.33}, {"member": "e⁻ + YCl3(PMe3) → YCl2(PMe3)⁺ + Cl + 2 e⁻ (L = PMe3, trimethylphosphine)", "ωB97M-V": 11.0, "PBE0-D3(BJ)": 10.88, "r²SCAN-D4": 10.93, "B2GP-PLYP-D3(BJ)": 11.0}, {"member": "e⁻ + YCl3(AsH3) → YCl2(AsH3)⁺ + Cl + 2 e⁻ (L = AsH3, arsine)", "ωB97M-V": 11.33, "PBE0-D3(BJ)": 11.23, "r²SCAN-D4": 11.27, "B2GP-PLYP-D3(BJ)": 11.33, "CCSD(T)": 11.34}, {"member": "e⁻ + YCl3(NH3) → YCl2(NH3)⁺ + Cl + 2 e⁻ (L = NH3, ammine)", "ωB97M-V": 11.28, "PBE0-D3(BJ)": 11.19, "r²SCAN-D4": 11.22, "B2GP-PLYP-D3(BJ)": 11.29, "CCSD(T)": 11.31}, {"member": "e⁻ + YCl3(NHMe2) → YCl2(NHMe2)⁺ + Cl + 2 e⁻ (L = NHMe2, dimethylamine)", "ωB97M-V": 11.15, "PBE0-D3(BJ)": 11.06, "r²SCAN-D4": 11.1, "B2GP-PLYP-D3(BJ)": 11.16, "CCSD(T)": 11.18}, {"member": "e⁻ + YCl3(NMe3) → YCl2(NMe3)⁺ + Cl + 2 e⁻ (L = NMe3, trimethylamine)", "ωB97M-V": 11.12, "PBE0-D3(BJ)": 11.01, "r²SCAN-D4": 11.05, "B2GP-PLYP-D3(BJ)": 11.11}, {"member": "e⁻ + YCl3(py) → YCl2(py)⁺ (rearranged) + Cl + 2 e⁻ (L = py, pyridine)", "note": "YCl2(py)⁺ has 3 stretched or broken Y–C bonds (4.56, 5.10 Å). So this value isn't comparable with an intact ion's.", "ωB97M-V": 10.86, "PBE0-D3(BJ)": 10.78, "r²SCAN-D4": 10.83, "B2GP-PLYP-D3(BJ)": 10.87}, {"member": "e⁻ + YCl3(NCMe) → YCl2(NCMe)⁺ + Cl + 2 e⁻ (L = NCMe, acetonitrile)", "ωB97M-V": 10.87, "PBE0-D3(BJ)": 10.78, "r²SCAN-D4": 10.82, "B2GP-PLYP-D3(BJ)": 10.89, "CCSD(T)": 10.93}, {"member": "e⁻ + YCl3(OH2) → YCl2(OH2)⁺ + Cl + 2 e⁻ (L = OH2, aqua)", "ωB97M-V": 11.27, "PBE0-D3(BJ)": 11.2, "r²SCAN-D4": 11.23, "B2GP-PLYP-D3(BJ)": 11.28, "CCSD(T)": 11.3}, {"member": "e⁻ + YCl3(OMe2) → YCl2(OMe2)⁺ + Cl + 2 e⁻ (L = OMe2, dimethyl ether)", "ωB97M-V": 11.06, "PBE0-D3(BJ)": 10.98, "r²SCAN-D4": 11.03, "B2GP-PLYP-D3(BJ)": 11.06, "CCSD(T)": 11.09}, {"member": "e⁻ + YCl3(thf) → YCl2(thf)⁺ + Cl + 2 e⁻ (L = thf, tetrahydrofuran)", "ωB97M-V": 10.93, "PBE0-D3(BJ)": 10.85, "r²SCAN-D4": 10.88, "B2GP-PLYP-D3(BJ)": 10.93}, {"member": "e⁻ + YCl3(SMe2) → YCl2(SMe2)⁺ + Cl + 2 e⁻ (L = SMe2, dimethyl sulfide)", "ωB97M-V": 11.15, "PBE0-D3(BJ)": 11.05, "r²SCAN-D4": 11.08, "B2GP-PLYP-D3(BJ)": 11.15, "CCSD(T)": 11.17}], "agreement": {"margin": 0.05, "all methods": {"on_each_member's_sign": {"agree": 14, "disagree": 0}, "on_each_pair's_order": {"agree": 76, "disagree": 0, "too_close_to_tell": 15}}, "PBE0-D3(BJ) against ωB97M-V": {"on_each_member's_sign": {"agree": 14, "disagree": 0}, "on_each_pair's_order": {"agree": 79, "disagree": 0, "too_close_to_tell": 12}, "mean_difference": -0.0936, "mean_absolute_difference_as_percent_of_the_mean_size": 0.8, "mean_absolute_difference_in_changes_between_members_as_percent_of_their_mean_size": 6.4}, "r²SCAN-D4 against ωB97M-V": {"on_each_member's_sign": {"agree": 14, "disagree": 0}, "on_each_pair's_order": {"agree": 77, "disagree": 0, "too_close_to_tell": 14}, "mean_difference": -0.0543, "mean_absolute_difference_as_percent_of_the_mean_size": 0.5, "mean_absolute_difference_in_changes_between_members_as_percent_of_their_mean_size": 6.3}, "B2GP-PLYP-D3(BJ) against ωB97M-V": {"on_each_member's_sign": {"agree": 14, "disagree": 0}, "on_each_pair's_order": {"agree": 79, "disagree": 0, "too_close_to_tell": 12}, "mean_difference": 0.00357, "mean_absolute_difference_as_percent_of_the_mean_size": 0.1, "mean_absolute_difference_in_changes_between_members_as_percent_of_their_mean_size": 3.7}, "CCSD(T) against ωB97M-V": {"on_each_member's_sign": {"agree": 10, "disagree": 0}, "on_each_pair's_order": {"agree": 38, "disagree": 0, "too_close_to_tell": 7}, "mean_difference": 0.028, "mean_absolute_difference_as_percent_of_the_mean_size": 0.2, "mean_absolute_difference_in_changes_between_members_as_percent_of_their_mean_size": 5.7}}}, {"quantity": "the threshold at 0 K of dissociative attachment, with the electron on what remains, in eV"}]}